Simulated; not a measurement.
{"series": "The intrinsic stacking fault on (1 1 1) in diamond-cubic Ge, by normal strain", "what_changes": "the normal strain", "about": "These values are gathered from the members' own records, and the series may have further members that aren't given here. A pair of members is compared in the methods that have both. The methods disagree on it if two put it in opposite orders, each by more than any stated margin, and it's otherwise too close to tell if one is within that margin. Signs are counted likewise. A percentage is null where the mean size is within the margin. Agreement between methods doesn't show that they're right.", "quantities": [{"quantity": "the fault's energy, in mJ/m²", "methods_and_checks": [{"for": ["−3% of normal strain", "+3% of normal strain"], "about": "r²SCAN relaxed a member in our DFT code, with plane waves and PAW, and any other functional is a single point on that structure, scaled to its own volume but for HSE06 and TASK. The strain lies along the normal, with the plane's lattice held. Every functional's energy is at r²SCAN's constant normal stress, and counts the work done against that, which is most of the strain's effect, so their agreement on it says little. Against measured intrinsic, I2 and single Shockley faults in 20 semiconductors, the median error was 10% (6 mJ/m²) in r²SCAN, 11% in HSE06, 18% in PBEsol and 29% in LDA. r²SCAN missed by a factor of 1.7 to 4.6 in ZnO, where it was low, and in GaN, InN, BeO, ZnS and ZnSe, where it was high. Other stackings' energies weren't checked. The effect of strain or of carriers hasn't been checked against measurements."}, {"for": ["none"], "about": "r²SCAN relaxed a member in our DFT code, with plane waves and PAW, and any other functional is a single point on that structure, scaled to its own volume but for HSE06 and TASK. Against measured intrinsic, I2 and single Shockley faults in 20 semiconductors, the median error was 10% (6 mJ/m²) in r²SCAN, 11% in HSE06, 18% in PBEsol and 29% in LDA. r²SCAN missed by a factor of 1.7 to 4.6 in ZnO, where it was low, and in GaN, InN, BeO, ZnS and ZnSe, where it was high. Other stackings' energies weren't checked."}], "members": [{"member": "−3% of normal strain", "r2SCAN": 102.0, "HSE06": 89.1, "PBEsol": 89.4, "LDA": 91.6, "r2SCAN in VASP": 101.0}, {"member": "none", "r2SCAN": 77.8, "HSE06": 68.6, "PBEsol": 70.3, "LDA": 72.4}, {"member": "+3% of normal strain", "note": "In HSE06 our DFT code warned of gap_may_close. That is a numerical caution on a cell with little or no gap, and not a finding.", "r2SCAN": 62.9, "HSE06": 56.6, "PBEsol": 61.0, "LDA": 62.5}], "agreement": {"margin": 2.0, "all methods": {"on_each_member's_sign": {"agree": 3, "disagree": 0}, "on_each_pair's_order": {"agree": 3, "disagree": 0}}, "HSE06 against r2SCAN": {"on_each_member's_sign": {"agree": 3, "disagree": 0}, "on_each_pair's_order": {"agree": 3, "disagree": 0}, "mean_difference": -9.47, "mean_absolute_difference_as_percent_of_the_mean_size": 11.7, "mean_absolute_difference_in_changes_between_members_as_percent_of_their_mean_size": 16.9}, "PBEsol against r2SCAN": {"on_each_member's_sign": {"agree": 3, "disagree": 0}, "on_each_pair's_order": {"agree": 3, "disagree": 0}, "mean_difference": -7.33, "mean_absolute_difference_as_percent_of_the_mean_size": 9.1, "mean_absolute_difference_in_changes_between_members_as_percent_of_their_mean_size": 27.4}, "LDA against r2SCAN": {"on_each_member's_sign": {"agree": 3, "disagree": 0}, "on_each_pair's_order": {"agree": 3, "disagree": 0}, "mean_difference": -5.4, "mean_absolute_difference_as_percent_of_the_mean_size": 6.7, "mean_absolute_difference_in_changes_between_members_as_percent_of_their_mean_size": 25.6}}}, {"quantity": "the narrowing of the gap in the repeated cell, in eV", "methods_and_checks": [{"for": ["−3% of normal strain", "+3% of normal strain"], "about": "Repeating the fault confines an edge that it doesn't bind, which lessens a narrowing or makes it negative. A lone fault has no such part. r²SCAN relaxed a member in our DFT code, with plane waves and PAW, and any other functional is a single point on that structure, scaled to its own volume but for HSE06 and TASK. Against 12 measured falls of an exciton's energy at stacking faults, HSE06's narrowing had a median error of 23% (0.03 eV). It was within 15% for six of seven faults in 4H-SiC and 78% too large for the (4,1) fault, and 31 to 52% too small in GaN, ZnO and GaAs. Other boundaries' levels weren't checked. Cells half as long again moved five narrowings by 0.02 eV (14%) on average, and more than doubled 3C-SiC's, which is polar. The effect of strain or of carriers hasn't been checked against measurements."}, {"for": ["none"], "about": "Repeating the fault confines an edge that it doesn't bind, which lessens a narrowing or makes it negative. A lone fault has no such part. r²SCAN relaxed a member in our DFT code, with plane waves and PAW, and any other functional is a single point on that structure, scaled to its own volume but for HSE06 and TASK. Against 12 measured falls of an exciton's energy at stacking faults, HSE06's narrowing had a median error of 23% (0.03 eV). It was within 15% for six of seven faults in 4H-SiC and 78% too large for the (4,1) fault, and 31 to 52% too small in GaN, ZnO and GaAs. Other boundaries' levels weren't checked. Cells half as long again moved five narrowings by 0.02 eV (14%) on average, and more than doubled 3C-SiC's, which is polar."}], "members": [{"member": "−3% of normal strain", "HSE06": 0.098, "TASK": 0.088}, {"member": "none", "HSE06": 0.139, "r2SCAN": 0.058, "TASK": 0.12}, {"member": "+3% of normal strain", "note": "In HSE06 our DFT code warned of gap_may_close. That is a numerical caution on a cell with little or no gap, and not a finding.", "HSE06": 0.023, "TASK": 0.021}], "agreement": {"margin": 0.01, "all methods": {"on_each_member's_sign": {"agree": 3, "disagree": 0}, "on_each_pair's_order": {"agree": 3, "disagree": 0}}, "TASK against HSE06": {"on_each_member's_sign": {"agree": 3, "disagree": 0}, "on_each_pair's_order": {"agree": 3, "disagree": 0}, "mean_difference": -0.0103, "mean_absolute_difference_as_percent_of_the_mean_size": 11.9, "mean_absolute_difference_in_changes_between_members_as_percent_of_their_mean_size": 14.7}}}]}